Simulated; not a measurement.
{"formula": "KYTiO4", "space_group": "Pbcm", "property": "relaxed structure and formation energy", "method": {"name": "r²SCAN", "program": "dft", "known_error": "On oxides and halides in our tests, it missed measured formation enthalpies by 0.07 eV per atom and volumes by 1% on average. Its competing phases and elements may have used any of our builds. Put on one zero, their energies agreed within 0.13 meV per atom in nine of ten, but about one magnetic run in fifty ended in another state."}, "notes": ["A learned potential took the relaxation's first steps, and DFT finished it. No distortion of lower symmetry was looked for, except any that an order of spins or orbitals brings, so the crystal may be unstable against one.", "The hull is built from a list of measured and predicted phases of these elements, in the same method. Most of those were relaxed by a learned potential and then loosely by DFT, which in a few left the potential's cell as it was.", "In our tests the cohesive energies of 22 transition metals missed by 0.4 eV per atom on average, and a compound carries its elements' errors in proportion.", "A label such as O1 counts that element's sites, in the structure's order.", "The formation energy is relative to bcc K, hcp Y (ferromagnetic in r²SCAN, unlike the real metal; the moments lower that metal by about 40 meV per Y atom), ω-Ti (lower in r²SCAN than its usual form) and O₂ molecules.", "The gap in r²SCAN is typically 20 to 30% too narrow, by our tests."], "values": {"formation_energy_eV_per_atom": -3.279, "energy_above_hull_meV_per_atom": 0, "cohesive_energy_eV_per_atom": 6.28, "band_gap_eV": 2.85, "gap_is_direct": true, "least_direct_gap_eV": 2.85, "density_g_per_cm3": 4.23, "volume_Å3_per_atom": 13.45, "magnetic_order": "none", "dimensions_of_bonding": 3, "is_polar": false, "nearest_neighbours_Å": {"Ti–O": 1.74, "Y–O": 2.16, "K–O": 2.68}, "neighbours": {"K": "7 O at 2.68 to 2.92 Å [2 more O at 3.32 Å]", "Y": "8 O (6 at 2.16 to 2.44 and 2 at 2.74 Å) [1 more O at 3.31 Å]", "Ti": "6 O (5 at 1.74 to 1.97 and 1 at 2.41 Å) [TiO₆ octahedron, uneven bonds, angles 76 to 104°]", "O1": "2 Ti at 1.95 Å (167° apart), 2 Y at 2.44 Å and 2 K at 2.92 Å", "O2": "2 Ti at 1.97 Å (145° apart) and 2 Y at 2.38 Å", "O3": "1 Ti at 1.74 Å and 5 K at 2.68 to 2.81 Å", "O4": "4 Y (1 at 2.16, 1 at 2.25 and 2 at 2.74 Å) and 1 Ti at 2.41 Å"}, "shortest_distances_of_other_pairs_Å": {"Y–Ti": 3.21, "K–Ti": 3.35, "Y–Y": 3.62, "K–K": 3.64, "Ti–Ti": 3.77, "K–Y": 3.91}, "lowest_mixture_of_other_formulas": [{"formula": "Y2TiO5", "space_group": "Pnma", "share_of_atoms": 0.571, "formation_energy_eV_per_atom": -3.742, "structure_is_from": "the Materials Project"}, {"formula": "K2TiO3", "space_group": "Cmcm", "share_of_atoms": 0.429, "formation_energy_eV_per_atom": -2.655, "structure_is_from": "the Materials Project"}], "energy_above_that_mixture_meV_per_atom": -3}, "structure": {"cell": {"a": 12.873, "b": 5.46, "c": 5.357}, "sites": [["K", "4d", 0.0951, 0.0223, 0.25], ["Y", "4d", 0.3985, 0.0269, 0.25], ["Ti", "4d", 0.2549, 0.5075, 0.25], ["O", "4c", 0.272, 0.25, 0], ["O", "4c", 0.6995, 0.25, 0], ["O", "4d", 0.1198, 0.5345, 0.25], ["O", "4d", 0.4389, 0.4278, 0.25]], "relaxed_in": "r²SCAN", "before_relaxation": {"source": "a guess, made by putting other elements into another crystal's structure, and relaxing or resizing it with learned potentials", "space_group": "Pbcm", "cell": {"a": 12.945, "b": 5.461, "c": 5.351}, "sites": [["K", "4d", 0.0959, 0.0214, 0.25], ["Y", "4d", 0.3991, 0.0274, 0.25], ["Ti", "4d", 0.2567, 0.508, 0.25], ["O", "4c", 0.2726, 0.25, 0], ["O", "4c", 0.6975, 0.25, 0], ["O", "4d", 0.122, 0.5365, 0.25], ["O", "4d", 0.4389, 0.4278, 0.25]]}}, "notes_on_the_results": {"notes": ["Through its 8 O, Y shares faces with 2 Y and 3 Ti, edges with 2 Y and 1 Ti, and corners with 6 Y and 1 Ti. Through its 6 O, Ti shares faces with 3 Y, an edge with 1 Y, and corners with 1 Y and 4 Ti (Ti–O–Ti 145 to 167°). That count leaves out K.", "Another structure of this formula, one built by analogy with a form of KLaTiO₄, in space group P4/nmm, lies 21 meV per atom above the crystal.", "The relaxed crystal is itself among the listed phases, one built by analogy with a form of KSmTiO₄.", "No moments survive from a start with parallel spins.", "The band gap is direct, at the zone-boundary point k = (0.5, 0, 0). The valence bands are as high at Γ, to within 0.01 eV. Here k is in the reciprocal axes of the conventional cell."]}, "run_times": {"relaxation_and_ground_state": ["The learned potential PET-MAD, first guess at the structure, which DFT may not use (28 atoms): 15 s on 4 vCPUs (AMD EPYC).", "r²SCAN single point (28 atoms, 36 k-points, spin-polarised): 51 s on 4 vCPUs (Intel Xeon).", "r²SCAN single point (28 atoms, 100 k-points): 20 s on 16 vCPUs (Intel Xeon).", "r²SCAN relaxation (28 atoms, 36 k-points, 6 steps): 28 s on 16 vCPUs (Intel Xeon).", "r²SCAN single point with band energies, 2 runs (28 atoms, 36 k-points): 10 s (bands at 70 k-points) and 13 s (bands at 18 k-points) on 16 vCPUs.", "Together these used 23 vCPU-minutes."]}}